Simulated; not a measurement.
{"formula": "CuAu2InO6", "space_group": "C2/c", "property": "refractive index and optical absorption", "method": {"name": "r²SCAN+rVV10 by independent particles, moved to HSE06's gap, without excitons, local fields, phonons or spin–orbit coupling", "program": "dft"}, "notes": ["If this gap lies between the filled and the empty d levels of Au and Cu, HSE06 may overstate it, since in pyrite it sets such levels over 1 eV farther apart than GW does (Zhang and Jiang, 2021, Front. Chem. 9, 747972). The onsets would then be too high, and the index too low.", "The onsets share the error of HSE06's gap. In our one test on a compound with trivalent Cu, Ag or Au, the mixed-valent AgO, HSE06's gap was a few tenths of an eV narrower than the measured one, though it often overstates other metals' gaps between d levels.", "Coordinates of k are in the reciprocal axes of the conventional cell.", "The remaining notes are on the crystal's structure and ground state.", "r²SCAN binds monovalent Cu in oxides too weakly against divalent Cu and the metal, by about 0.1 eV for each Cu atom in our test against measurement. So it makes Cu₂O unstable against CuO and Cu, though the real one is stable.", "r²SCAN+rVV10 puts Cu's and Ag's filled d levels too high, so such a compound's gap is typically 0.8 to 1.5 eV too narrow, and can close."], "caution": "Some of these results are doubtful; see the notes after them.", "values": {"refractive_index_at_long_wavelengths": 2.61, "electronic_permittivity": 6.81, "refractive_index_at_589_nm": 3.24, "refractive_index_at_589_nm_by_polarisation": {"at 5° from c": 2.66, "along b": 3.38, "nearly perpendicular to the bc plane": 3.61}, "birefringence_at_long_wavelengths": 0.617, "birefringence_at_589_nm": 0.954, "abbe_number": null, "onset_of_direct_absorption_at_1_per_μm_eV": 2.1, "onset_above_band_gap_eV": 0.24, "onset_of_direct_absorption_at_10_per_μm_eV": 2.24, "direct_absorption_at_589_nm_per_μm": 2.2, "efficiency_of_an_ideal_solar_cell_0.5_μm_thick_by_direct_absorption_percent": 17.8}, "structure": {"cell": {"a": 11.459, "b": 6.509, "c": 7.006, "beta": 103.86}, "sites": [["Cu", "4e", 0, 0.1214, 0.25], ["Au", "8f", 0.247, 0.3656, 0.2444], ["In", "4e", 0, 0.6305, 0.25], ["O", "8f", 0.069, 0.3309, 0.1358], ["O", "8f", 0.079, 0.0884, 0.6492], ["O", "8f", 0.195, 0.3876, 0.8587]], "relaxed_in": "r²SCAN+rVV10", "starting_structure": "a calculated one from the Alexandria database"}, "ground_state": {"method": "r²SCAN+rVV10", "program": "dft", "energy_above_hull_meV_per_atom": 44, "magnetic_order": "none"}, "notes_on_the_results": {"notes": ["The shift to HSE06's gap, of 1.13 eV, is probably set by d or f levels. It would then be false for the other transitions, and this spectrum far from the real one.", "Every transition is moved up by 1.13 eV, which makes the least direct gap 2.10 eV, as in HSE06. The band gap in HSE06 is 1.86 eV, and without phonons nothing is absorbed between the two.", "The transition across r²SCAN+rVV10's least direct gap, at a point near k = (0.18, 0.35, −0.27), is weak: its Kane energy 2|p|²/m is 0.05 eV, as a mean over polarisations. The first transition at that point whose mean Kane energy is 1 eV or more lies 3.05 eV higher.", "The polarisations' onsets lie close together: their spread, from where one reaches 1 per μm to where all do, is 0.05 eV.", "Up to 9 eV, the mean ε₂, smoothed by 0.1 eV, has peaks of 4.5 at 3.0 eV, 6.1 at 3.7 eV, 6.1 at 4.4 eV and 7.5 at 5.5 eV.", "Light of 589 nm lies above the direct gap, so the index there is the real part of a complex one, which we haven't tested and which can change fast with the wavelength. The mean index rises by 0.2836 from 656 to 486 nm, for an Abbe number of 7.9, which doesn't count, since the crystal absorbs at or near those wavelengths.", "Sunlight (AM1.5G) offers 17.9 mA/cm² above the band gap of 1.86 eV, of which a film 500 nm thick on a mirror, with no reflection at its front, absorbs 12.4 by direct transitions. With only the radiative loss of a perfect absorber with that gap, a film's efficiency would be 17.8%. That is as uncertain as the absorption near the edge.", "The shift exceeds the gap that it corrects, so the strength of the absorption near the edge is uncertain. Local fields would lower the index and the absorption most for light polarised perpendicular to its layers. In our tests on four layered semiconductors, that index less the one within the layers was 0.2 to 0.6 too high, so a large birefringence may be half the real one, and a small one many times too small or of the wrong sign. If p, d or f levels of Au form a band edge, spin–orbit coupling mixes them, which can brighten a weak or forbidden transition, though not one that parity forbids.", "Spin–orbit coupling, which is left out, narrows the least direct gap by 0.06 eV, and may move the onsets by as much.", "In hindsight, the test on AgO probably shows no error of HSE06's."], "on_the_method": {"known_error": "In our test on pyrite, in which so large a shift was set by d levels, this method put the edge of absorption over 1 eV too high."}}, "run_times": {"this_property": ["HSE06 single point with band energies (20 atoms, 4×4×4 k-mesh, bands at 4 k-points): 50 s on 16 vCPUs (AMD EPYC).", "r²SCAN+rVV10 single point with independent-particle optics (20 atoms, 135 k-points, 163 bands, k·p interpolation between the k-points): 34 s on 16 vCPUs (AMD EPYC).", "r²SCAN+rVV10 single point with independent-particle optics (20 atoms, 135 k-points, 1 k-point for the optics, 26 empty bands): 22 s on 16 vCPUs (AMD EPYC).", "Together these used 28 vCPU-minutes."]}}